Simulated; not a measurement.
{"formula": "Er2Au2In", "space_group": "P4/mbm", "property": "orbital make-up of the electronic states", "method": {"name": "r²SCAN, with Löwdin's projections of the states", "program": "our DFT code", "known_error": "In our tests on 61 crystals, our DFT code and VASP agreed within 0.05 eV on a centre and 1 point on a share nine times in ten, but another choice of orbitals often changes a share by 10 to 60% of itself, and typically moves a centre by 0.1 eV, or by 0.3 for an early metal's d and 0.7 for a metal's p."}, "notes": ["Our DFT code projects the states on free atoms' orbitals, made orthogonal by Löwdin's method, and our own script averages over energy, so counts and shares are approximate.", "A shell's centre is the mean energy of the middle 80% of its filled states, over all its element's atoms, and its marks are the means around their 10% and 90% points. Its count includes its share of the bonds, so a formally empty shell has one too.", "Energies are from the Fermi level, and states are counted down to −12 eV, or −17 for Er 5d, In 5s and In 5p. A shell may have gaps between its marks, so its centre is a mean and needn't be a level. Weight in a distant band can pull a mark far out, and the centre too.", "Densities of states are of both spins, and are converged to about 5%, except beside narrow peaks and in dips. Those at the Fermi level are averaged over about 0.1 eV, so beside a steep edge they take in its tail.", "The rest of the states lies in shells that aren't named, such as most elements' outer s, or in no orbital, as between the atoms. Most metals' empty p shells aren't projected on, so their neighbours' counts and shares take in part of that weight.", "The d shell of Er is wide enough to take in part of the neighbours' states, so its weight in the filled states and at the Fermi level can be too high.", "These states are calculated without spin–orbit coupling, which would split Au 5d and In 5p.", "The remaining notes are on the crystal's structure and ground state.", "Er is calculated as trivalent, with its 4f electrons held in the core, so their moment and levels are left out. Its PAW file is pslibrary's, regenerated with an added f projector that was set by agreement with VASP.", "The ground state's values with spin–orbit coupling are our DFT code's without it, plus the changes that VASP finds in r²SCAN, since our DFT code can't add it with our PAW files that hold 4f electrons in the core."], "structure": {"cell": {"a": 7.861, "c": 3.659}, "sites": [["Er", "4g", 0.1683, 0.6683, 0], ["Au", "4h", 0.3707, 0.8707, 0.5], ["In", "2b", 0, 0, 0.5]], "relaxed_in": "r²SCAN", "starting_structure": "a calculated one from the Materials Project"}, "values": {"filled_shells": {"Er 5d": {"electrons_per_atom": 2.2, "centre_eV": -2.78, "lower_mark_eV": -6.2, "upper_mark_eV": -0.3}, "Au 5d": {"electrons_per_atom": 9.5, "centre_eV": -5.3, "lower_mark_eV": -6.2, "upper_mark_eV": -4.3}, "In 5s": {"electrons_per_atom": 1.2, "centre_eV": -5.64, "lower_mark_eV": -7.7, "upper_mark_eV": -2.3}, "In 5p": {"electrons_per_atom": 2.4, "centre_eV": -2.42, "lower_mark_eV": -6.0, "upper_mark_eV": -0.4}}, "states_at_the_fermi_level_per_eV_per_atom": 0.55, "mean_states_per_eV_per_atom_in_ranges_from_the_fermi_level": {"−1.5 to 0 eV": 0.53, "−0.3 to 0 eV": 0.6, "0 to 0.3 eV": 0.43, "0 to 1.5 eV": 0.45}, "shares_at_the_fermi_level_percent": {"Er 5d": 56, "In 5p": 16, "Au 5d": 5, "In 5s": 1, "the rest": 22}, "states_at_the_fermi_level_per_eV_per_atom_of_its_element": {"Er 5d": 0.77, "Au 5d": 0.066, "In 5s": 0.037, "In 5p": 0.42}}, "ground_state": {"method": "r²SCAN", "program": "our DFT code", "energy_above_hull_meV_per_atom": 0, "magnetic_order_without_4f_moments": "none"}, "notes_on_the_results": {"notes": ["Within 1.5 eV of the Fermi level the density of states, per eV and atom and averaged over about 0.1 eV, is highest (0.76) at the upper end of that range. Within 1.5 eV of the Fermi level it is lowest (0.32) at the lower end of that range."]}, "run_times": {"this_property": ["Our DFT code, r²SCAN single point with density of states (10 atoms, 250 k-points, 1,458-point k-mesh for the density of states): 23 s on 16 vCPUs (AMD EPYC)."]}}